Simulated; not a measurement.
{"material": "amorphous C₆₃Si₁₆H₁₄N₇ at 2.438 g/cm³", "family": "covalent amorphous films", "design": {"base": "C", "second": "N", "second_percent": 7, "third": "H", "third_percent": 14, "fourth": "Si", "fourth_percent": 16, "packing": 85}, "nominal_atomic_percent": {"C": 63.0, "H": 14.0, "N": 7.0, "Si": 16.0}, "method": "One cell of this glass, which learned potentials quenched from the melt and DFT then relaxed. One cell's values scatter about the glass's. Springs hindered gas molecules from forming while it was hot, and where there is Si they also hinder any O from bonding to C or H. The density is an input. So fast a quench leaves far more dangling bonds than a real film has, and the composition may really crystallise or unmix. VASP then calculated the cells in r²SCAN+rVV10 at one k-point, without spin. A learned potential proposes how the ions follow a strain or a field, and directions in which it slides are pinned. That can leave one cell's modulus a fifth too high. The moduli are Voigt's averages, an upper bound. Neighbours are counted within 0.4 Å of the sum of their covalent radii but not across four-membered rings, and their means are over the atoms other than hydrogen. The mean bond length averages each kind of bond's median, and leaves out bonds to hydrogen. The formation energy is from the elements' crystals and molecules, with no correction. The electrons' responses are plain r²SCAN's. The spectrum is of independent electrons on a finer mesh, with the empty bands raised by HSE06's shift. The index is at 633 nm, from ε∞ in a finite field, with that spectrum's dispersion.", "check_against_measurements": {"summary": "Against measurements on deposited films, at their measured densities, this method's mean error, and its root-mean-square error in a change, were: Young's modulus 15% high and 31% (9 cases, and 4 with no value); index 31% high and 76% (10 cases, and 7 with no value); dielectric constant κ 4% low and 23% (13 cases, and 1 with no value). Over amorphous materials of all sorts, they were 1% high and 2% for 50 bond lengths, and 1% high and 13% for 53 coordination numbers. The index did no better than predicting no change. No formation energy or thermal conductivity was compared.", "properties": {"Young's modulus": {"bar": "missed, with an error in a change of 31%, against a bar of 22% and 143% for predicting no change", "least_change_taken_as_resolved": "37%"}, "dielectric constant κ": {"bar": "missed, with an error in a change of 23%, against a bar of 15% and 40% for predicting no change", "least_change_taken_as_resolved": "27%"}, "mean bond length": {"bar": "missed, with an error in a change of 2.7% among films, against a bar of 2% and 22% for predicting no change", "least_change_taken_as_resolved": "4%"}, "mean coordination number": {"bar": "missed, with an error in a change of 13% (15% among films), against a bar of 10% and 69% for predicting no change", "least_change_taken_as_resolved": "17%"}}, "failed": {"refractive index": "an error in a change of 76%, against a bar of 3.5% and 18% for predicting no change"}}, "atoms_in_the_cell": {"C": 71, "H": 16, "N": 8, "Si": 18}, "density_g_per_cm3": 2.438, "youngs_modulus_gpa": 259.146, "mean_coordination": 3.361, "mean_bond_length_angstrom": 1.615, "formation_energy_ev_per_atom": 0.187, "pressure_gpa": 0.404, "bulk_modulus_gpa": 162.448, "shear_modulus_gpa": 104.992, "hse06_gap_between_levels_at_gamma_ev": 0.837, "failures": ["It gave no response to a field. The electrons didn't reach self-consistency."], "structure_from_the_learned_potential": {"cubic_cell_side_angstrom": 10.041, "positions_angstrom": {"C": [[4.402, 3.45, 2.322], [8.063, 4.119, 7.507], [6.918, 4.065, 9.589], [0.026, 1.769, 4.177], [3.815, 1.411, 3.646], [3.939, 7.417, 5.396], [7.792, 1.896, 8.23], [7.656, 0.572, 8.687], [6.314, 9.141, 5.618], [6.994, 5.482, 9.664], [8.991, 9.773, 2.939], [6.187, 3.407, 0.599], [9.005, 0.91, 3.849], [6.063, 1.514, 2.516], [4.577, 6.165, 8.334], [4.306, 9.631, 7.762], [5.282, 6.599, 7.253], [2.028, 8.675, 8.31], [7.791, 7.618, 8.741], [0.91, 5.299, 3.664], [6.464, 0.8, 3.729], [6.279, 7.646, 0.557], [7.717, 6.209, 8.7], [1.46, 9.949, 4.621], [3.002, 9.657, 8.286], [7.213, 9.88, 9.949], [8.467, 1.95, 6.82], [8.39, 8.272, 7.668], [9.181, 3.924, 5.355], [0.372, 7.418, 4.482], [7.702, 1.139, 5.817], [4.06, 6.308, 1.826], [1.839, 7.47, 3.847], [8.162, 5.527, 7.553], [3.627, 4.482, 6.136], [5.389, 8.411, 1.49], [5.245, 4.172, 1.427], [4.832, 0.867, 7.628], [3.085, 5.558, 2.566], [1.012, 3.891, 3.809], [2.917, 8.013, 4.786], [8.105, 9.694, 7.54], [7.648, 1.404, 4.377], [0.422, 9.531, 5.691], [7.546, 3.325, 8.564], [2.641, 3.677, 9.127], [7.121, 8.372, 9.758], [4.105, 0.172, 4.234], [9.962, 8.253, 5.626], [5.167, 5.575, 1.302], [7.314, 9.999, 6.289], [2.519, 0.82, 9.105], [8.752, 6.202, 6.482], [8.61, 3.357, 6.474], [4.123, 2.07, 7.773], [9.035, 7.592, 6.59], [2.469, 1.986, 3.769], [2.809, 8.458, 1.117], [1.371, 1.292, 4.219], [10.01, 3.196, 4.442], [2.895, 9.51, 4.936], [3.214, 4.115, 2.736], [2.754, 2.218, 8.429], [9.042, 5.415, 5.257], [5.639, 9.808, 4.328], [2.017, 6.112, 3.283], [0.039, 6.033, 4.488], [4.732, 2.155, 2.822], [2.232, 3.333, 3.378], [3.952, 7.752, 1.483], [6.19, 6.233, 0.523]], "H": [[2.0, 2.26, 7.624], [0.285, 4.417, 8.269], [4.444, 6.798, 9.206], [2.428, 1.14, 1.668], [6.881, 8.256, 5.293], [3.341, 3.741, 9.966], [7.599, 2.491, 4.195], [1.108, 9.481, 3.693], [5.616, 4.305, 4.102], [1.884, 8.197, 3.027], [5.889, 2.744, 5.74], [5.748, 2.46, 0.255], [3.029, 9.734, 5.996], [5.107, 7.229, 3.774], [5.799, 0.967, 7.167], [2.742, 4.304, 5.523]], "N": [[8.726, 1.936, 1.258], [5.989, 5.138, 4.558], [8.086, 4.535, 2.612], [0.174, 4.245, 0.865], [7.557, 7.27, 3.482], [1.193, 6.44, 9.606], [0.062, 9.32, 0.319], [9.728, 7.032, 1.753]], "Si": [[3.282, 4.964, 7.889], [9.571, 5.301, 2.018], [9.749, 0.52, 7.087], [4.79, 5.819, 5.635], [5.009, 8.316, 6.681], [9.105, 7.994, 3.106], [6.046, 8.151, 3.216], [0.135, 2.512, 0.595], [7.426, 2.875, 1.907], [3.193, 0.289, 0.737], [8.796, 0.136, 1.182], [1.961, 6.914, 8.151], [5.587, 0.213, 1.009], [0.873, 10.008, 8.995], [1.051, 4.691, 9.492], [4.64, 3.022, 6.431], [0.948, 7.789, 0.713], [7.512, 5.579, 3.919]]}}, "structure_relaxed_by_dft": {"cubic_cell_side_angstrom": 10.041, "positions_angstrom": {"C": [[4.465, 3.441, 2.351], [8.094, 4.084, 7.472], [6.914, 4.023, 9.537], [0.019, 1.783, 4.105], [3.857, 1.39, 3.668], [3.885, 7.419, 5.432], [7.826, 1.859, 8.207], [7.665, 0.54, 8.646], [6.312, 9.129, 5.597], [7.001, 5.448, 9.621], [8.824, 9.823, 2.901], [6.169, 3.369, 0.543], [8.946, 0.988, 3.794], [6.066, 1.455, 2.443], [4.507, 6.253, 8.333], [4.298, 9.63, 7.764], [5.273, 6.611, 7.264], [1.998, 8.696, 8.305], [7.815, 7.589, 8.705], [1.136, 5.269, 3.929], [6.48, 0.75, 3.671], [6.279, 7.618, 0.512], [7.752, 6.172, 8.671], [1.458, 9.936, 4.555], [2.996, 9.652, 8.288], [7.211, 9.862, 9.907], [8.512, 1.901, 6.786], [8.413, 8.239, 7.632], [9.215, 3.905, 5.338], [0.304, 7.436, 4.332], [7.698, 1.134, 5.781], [4.06, 6.289, 1.809], [1.834, 7.475, 3.849], [8.203, 5.493, 7.519], [3.63, 4.448, 6.204], [5.391, 8.383, 1.453], [5.232, 4.143, 1.39], [4.833, 0.865, 7.643], [3.158, 5.545, 2.637], [1.144, 3.891, 3.922], [2.865, 8.027, 4.818], [8.154, 9.672, 7.499], [7.603, 1.461, 4.356], [0.439, 9.49, 5.631], [7.564, 3.289, 8.528], [2.653, 3.689, 9.199], [7.12, 8.338, 9.72], [4.127, 0.142, 4.233], [9.977, 8.21, 5.564], [5.148, 5.55, 1.248], [7.344, 9.973, 6.235], [2.517, 0.829, 9.123], [8.805, 6.164, 6.435], [8.649, 3.317, 6.449], [4.156, 2.08, 7.84], [9.074, 7.554, 6.552], [2.515, 1.964, 3.791], [2.811, 8.458, 1.103], [1.377, 1.282, 4.151], [0.021, 3.192, 4.451], [2.884, 9.515, 4.932], [3.301, 4.122, 2.813], [2.773, 2.232, 8.47], [8.992, 5.378, 5.181], [5.639, 9.781, 4.312], [2.121, 6.086, 3.431], [9.951, 5.969, 4.186], [4.773, 2.141, 2.854], [2.333, 3.33, 3.454], [3.949, 7.738, 1.456], [6.174, 6.195, 0.464]], "H": [[2.036, 2.303, 7.645], [0.207, 4.344, 8.484], [4.348, 6.952, 9.158], [2.477, 1.123, 1.71], [6.84, 8.204, 5.299], [3.375, 3.748, 10.025], [7.443, 2.549, 4.218], [1.144, 9.435, 3.634], [5.49, 4.413, 4.012], [1.93, 8.137, 2.981], [5.932, 2.712, 5.801], [5.697, 2.455, 0.164], [2.965, 9.767, 5.996], [5.113, 7.237, 3.784], [5.801, 0.958, 7.176], [2.751, 4.262, 5.584]], "N": [[8.719, 1.97, 1.187], [5.929, 5.135, 4.59], [7.959, 4.477, 2.606], [0.235, 4.34, 1.114], [7.551, 7.245, 3.449], [1.184, 6.471, 9.618], [0.062, 9.396, 0.313], [9.706, 7.111, 1.7]], "Si": [[3.25, 4.972, 7.941], [9.447, 5.421, 2.181], [9.784, 0.486, 7.031], [4.737, 5.811, 5.657], [5.005, 8.341, 6.671], [9.083, 8.054, 3.076], [6.062, 8.147, 3.2], [0.222, 2.592, 0.841], [7.395, 2.862, 1.872], [3.2, 0.278, 0.74], [8.741, 0.176, 1.12], [1.892, 6.925, 8.14], [5.6, 0.188, 0.972], [0.866, 0.006, 8.981], [1.034, 4.705, 9.654], [4.689, 3.029, 6.496], [0.915, 7.84, 0.711], [7.461, 5.546, 3.944]]}}, "run_times": ["melt and quenches on learned NEPs in LAMMPS, and an anneal on PET-MAD-S 1.6, 6 runs (109 to 114 atoms): 6,847 to 7,108 s each on 4 vCPUs (AMD EPYC).", "r²SCAN+rVV10 relaxation in VASP, 4 runs (109 to 113 atoms): 356 to 816 s each on 16 vCPUs (AMD EPYC).", "a step, with no result, 2 runs: 33 to 3,950 s each on 16 vCPUs (AMD EPYC, Intel Xeon).", "r²SCAN+rVV10 elastic constants in VASP, 4 runs (109 to 113 atoms): 471 to 739 s each on 16 vCPUs (AMD EPYC, Intel Xeon).", "HSE06 levels in VASP, 2 runs (109 to 113 atoms): 103 to 107 s each on 16 vCPUs (AMD EPYC, Intel Xeon).", "r²SCAN optical spectrum in VASP, 2 runs (109 to 113 atoms): 267 to 478 s each on 16 vCPUs (AMD EPYC, Intel Xeon)."]}